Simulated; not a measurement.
{"formula": "ZrCoIrIn", "space_group": "F-43m", "property": "surface energy and work function", "of": {"face": "(1 0 0)", "termination": "half a plane of CoIr, with ZrIn at 1.61 Å beneath it as cut"}, "method": {"name": "r²SCAN on a slab", "program": "dft", "known_error": "In our r²SCAN tests on four faces of Fe and Ni, work functions were 0.25 to 1.0 eV too low, and Fe's mean surface energy matched measurement; other magnets' are untested."}, "notes": ["The slab was started in the crystal's magnetic order, and no other was tried at the face.", "The surface stress is rough: in our test on one face of a metal, it went from 0.8 to 1.9 N/m with the mesh and the thickness.", "The moments are sizes, for each element's outermost atoms, however deep those lie. Each is within a sphere whose radius is about 0.4 of its atom's shortest bond, so a change in that bond at the face changes the value by that alone.", "The cut leaves half of one plane on each side, and a face that ends in a whole plane can have very different values.", "The cut breaks 19.4 Co–Ir (3.21 Å), 9.7 Co–In (2.78 Å), 9.7 Ir–In (2.78 Å), 9.7 Zr–Co (2.78 Å), 9.7 Zr–In (3.21 Å) and 9.7 Zr–Ir (2.78 Å) bonds per nm², for the two new faces together.", "The slab is bare and stoichiometric. A learned potential (PET-OMat) chose its cut and starting positions, from which r²SCAN relaxed it. A reconstruction may have been missed, and no other thickness was tried.", "The values leave out spin–orbit coupling.", "The remaining notes are on the crystal's structure and ground state.", "r²SCAN can give a metal moments that are too large, or that the real one lacks, and can choose the wrong order."], "values": {"surface_energy_J_per_m2": 2.23, "work_function_eV": 4.11, "tensile_surface_stress_averaged_over_directions_N_per_m": 1.4, "outer_atoms_move_out_from_slab_middle_A": {"Co": -0.33, "Ir": -0.3}, "moment_within_spheres_of_topmost_atoms_μB": {"Co": 1.61}, "their_moment_within_spheres_in_the_crystal_μB": {"Co": 1.6}}, "structure": {"cell": {"a": 6.424}, "sites": [["Zr", "4a", 0, 0, 0], ["Co", "4c", 0.25, 0.25, 0.25], ["Ir", "4d", 0.75, 0.75, 0.75], ["In", "4b", 0.5, 0.5, 0.5]], "relaxed_in": "r²SCAN", "starting_structure": "a calculated one from the Open Quantum Materials Database", "slab": {"atoms": 32, "thickness_A": 12.8, "surface_cell": {"a": 6.42, "b": 6.42, "gamma": 90.0}}}, "ground_state": {"method": "r²SCAN", "program": "dft", "energy_above_hull_meV_per_atom": 0, "magnetic_order": "antiferromagnetic"}, "notes_on_the_results": {"notes": ["Another cut of this face gives 2.31 J/m², as the mean of its two sides."]}, "run_times": {"this_property": ["The learned potential PET-OMat, first guess at the structure, which DFT may not use (8 atoms): 8 s on 4 vCPUs (AMD EPYC).", "The learned potential PET-OMat, screening and relaxations of candidate slabs, 3 runs (at most 96 atoms): from 25 s (1 face) to 1.8 min (8 faces) on 16 vCPUs, summing to 3.0 min.", "r²SCAN relaxation in a fixed cell, 5 runs (spin-polarised, cell with vacuum): from 7.7 min (16 atoms, 64 k-points, 6 steps) to 30 min (32 atoms, 36 k-points, 5 steps) on 16 vCPUs, summing to 1.8 h.", "r²SCAN single point, 9 runs (spin-polarised): from 57 s (8 atoms, 1,584 k-points) to 13 min (32 atoms, 81 k-points, cell with vacuum) on 16 vCPUs, summing to 50 min.", "Together these used 43 vCPU-hours.", "These runs were for 5 cuts of its faces together."]}}